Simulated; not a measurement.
{"formula": "Cu3Au", "space_group": "Pmmn", "property": "relaxed structure and formation energy", "method": {"name": "r²SCAN", "program": "our DFT code", "known_error": "On alloys and other crystals with few anions or none in our tests, it missed measured formation enthalpies by 0.05 eV per atom and volumes by 1.5% on average. Its competing phases and elements may have used any of our builds. Put on one zero, their energies agreed within 0.13 meV per atom in nine of ten, but about one magnetic run in fifty ended in another state."}, "notes": ["A learned potential took the relaxation's first steps, and DFT finished it. No distortion of lower symmetry was looked for, except any that an order of spins or orbitals brings, so the crystal may be unstable against one.", "The values with spin–orbit coupling rest on a further run, with no atom moved. All the others leave it out. In our tests on six compounds, our DFT code and VASP differed by 0.01 eV per atom on average in the coupling's effect on the formation energy.", "The hull is built from a list of measured and predicted phases of these elements, in the same method. Most of those were relaxed by a learned potential and then loosely by DFT, which in a few left the potential's cell as it was.", "In our tests the cohesive energies of 22 transition metals missed by 0.4 eV per atom on average, and a compound carries its elements' errors in proportion.", "The states at the Fermi level are averaged over about 0.1 eV.", "A label such as Cu1 counts that element's sites, in the structure's order.", "The formation energy is relative to fcc Cu and fcc Au."], "structure": {"origin_choice": 2, "cell": {"a": 4.329, "b": 5.256, "c": 4.582}, "sites": [["Cu", "2a", 0.25, 0.25, 0.1798], ["Cu", "4e", 0.25, 0.0011, 0.6608], ["Au", "2b", 0.25, 0.75, 0.1624]], "relaxed_in": "r²SCAN", "before_relaxation": {"source": "a calculated one from the Open Quantum Materials Database", "space_group": "Pmmn", "origin_choice": 2, "cell": {"a": 4.362, "b": 5.317, "c": 4.62}, "sites": [["Cu", "2a", 0.25, 0.25, 0.1786], ["Cu", "4e", 0.25, 0.0014, 0.6607], ["Au", "2b", 0.25, 0.75, 0.1624]]}}, "values": {"formation_energy_eV_per_atom": -0.03, "energy_above_hull_meV_per_atom": 12, "cohesive_energy_eV_per_atom": 3.81, "band_gap_eV": 0.0, "states_at_fermi_level_per_eV_per_atom": 0.29, "unenhanced_sommerfeld_coefficient_mJ_per_K2_per_mol_of_atoms": 0.68, "density_g_per_cm3": 12.35, "volume_Å3_per_atom": 13.03, "magnetic_order": "none", "formation_energy_with_spin_orbit_eV_per_atom": -0.042, "band_gap_with_spin_orbit_eV": 0.0, "states_at_fermi_level_with_spin_orbit_per_eV_per_atom": 0.29, "dimensions_of_bonding": 3, "is_polar": false, "nearest_neighbours_Å": {"Cu–Cu": 2.56, "Cu–Au": 2.63}, "neighbours": {"Cu1": "8 Cu (2 at 2.56, 4 at 2.64 and 2 at 2.71 Å) and 4 Au (2 at 2.63 and 2 at 2.67 Å) [anticuboctahedron]", "Cu2": "8 Cu at 2.56 to 2.71 Å and 4 Au (1 at 2.64, 1 at 2.65 and 2 at 2.66 Å) [anticuboctahedron]", "Au": "12 Cu at 2.63 to 2.67 Å [anticuboctahedron]"}, "shortest_distances_of_other_pairs_Å": {"Au–Au": 3.72}, "lowest_mixture_of_other_formulas": [{"formula": "Cu8Au3", "space_group": "C2/m", "share_of_atoms": 0.917, "formation_energy_eV_per_atom": -0.035, "structure_is_from": "Alexandria"}, {"formula": "Cu", "share_of_atoms": 0.083}], "energy_above_that_mixture_meV_per_atom": 2}, "measured": ["Measured on Cu3Au (Fm-3m): Sommerfeld coefficient 0.68 mJ/(K²·mol of atoms) (disordered).", "Measured on Cu3Au (disordered fcc (A1), Fm-3m): Sommerfeld coefficient 0.68 mJ/(K²·mol of atoms).", "Measured on Cu3Au (phase not stated): band gap 0 eV (metallic, no gap).", "Measured on Cu3Au (Fm-3m): band gap 0 eV (a metal, no gap).", "Measured on AuCu3 (Pm-3m): formation enthalpy -29 kJ/mol (320 K).", "Measured on AuCu3 (phase not stated): formation enthalpy -27.5 kJ/mol (298 K).", "Measured on AuCu3 (phase not stated): formation enthalpy -6.84 kcal/mol (298.15 K).", "Measured on Cu3Au (Pm-3m): volume 13.08 Å³/atom (diffraction)."], "notes_on_the_results": {"notes": ["The crystal lies 12 meV per atom above another structure of this formula, a measured one (COD 9013496) in space group Pm-3m. That structure has a formation energy of −0.041 eV per atom and 13.0 Å³ per atom, and is listed with 4 atoms in its primitive cell. On its own mesh of k-points, that structure's gap is zero in r²SCAN.", "No lower state came from starting with parallel spins."]}, "run_times": {"relaxation_and_ground_state": ["The learned potential PET-MAD, first guess at the structure, which DFT may not use (8 atoms): 16 s on 4 vCPUs (AMD EPYC).", "Our DFT code, r²SCAN single point, 5 runs (8 atoms): from 10 s (300 k-points, light settings) to 27 s (864 k-points) on 4 vCPUs (Intel Xeon), summing to 89 s.", "Our DFT code, r²SCAN relaxation, 2 runs (8 atoms): 6 s (360 k-points, 7 steps) and 7 s (864 k-points, 4 steps) on 16 vCPUs (AMD EPYC).", "Our DFT code, r²SCAN single point with band energies (8 atoms, 420 k-points, bands at 360 k-points): 6 s on 16 vCPUs (AMD EPYC).", "Our DFT code, r²SCAN single point with density of states (8 atoms, 216 k-points, 1,728-point k-mesh for the density of states): 14 s on 16 vCPUs (Intel Xeon).", "Our DFT code, r²SCAN+SOC single point with density of states (8 atoms, 216 k-points, 1,728-point k-mesh for the density of states): 21 s on 16 vCPUs (AMD EPYC).", "Together these used 21 vCPU-minutes."]}}